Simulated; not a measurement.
{"formula": "Ag3OF", "space_group": "P2_1/c", "property": "Bader charges", "method": {"name": "r²SCAN, with Bader's analysis of the density", "program": "our DFT code", "known_error": "In our tests on over 100 crystals, our DFT code's and VASP's mean charges of an element differed by 0.01 e in the median, and by about 0.3 e at most, in perchlorates, where our DFT code's match a calculation with all the electrons."}, "notes": ["Sites are numbered by element in the order of the structure's list, and are given only where an element's atoms differ by 0.05 e or more.", "A Bader charge is not an oxidation state: in a salt it's usually smaller, and in an alloy it also counts how the atoms share the space.", "Our own script averages the atoms' charges, and gives any maximum of the density on a bond between two like atoms of a non-metal or metalloid to those atoms.", "The remaining notes are on the crystal's structure and ground state.", "r²SCAN puts Cu's and Ag's filled d levels too high, so such a compound's gap is typically 0.8 to 1.5 eV too narrow, and can close."], "structure": {"cell": {"a": 5.654, "b": 5.615, "c": 10.203, "beta": 112.08}, "sites": [["Ag", "4e", 0.041, 0.0086, 0.2608], ["Ag", "4e", 0.2001, 0.1555, 0.0107], ["Ag", "4e", 0.3229, 0.6722, 0.1404], ["O", "4e", 0.2563, 0.2117, 0.7279], ["F", "4e", 0.3824, 0.7513, 0.9375]], "relaxed_in": "r²SCAN", "starting_structure": "a calculated one from the Alexandria database"}, "values": {"mean_charges_e": {"Ag": 0.57, "O": -0.97, "F": -0.75}, "charges_of_unlike_sites_e": {"Ag1": 0.6, "Ag2": 0.52, "Ag3": 0.59}, "mean_basin_volumes_Å3": {"Ag": 17.1, "O": 11.4, "F": 12.4}}, "ground_state": {"method": "r²SCAN", "program": "our DFT code", "energy_above_hull_meV_per_atom": 64, "magnetic_order": "none"}, "run_times": {"this_property": ["Our DFT code, r²SCAN single point with Bader charges (20 atoms, 120 k-points): 13 s on 16 vCPUs (Intel Xeon)."]}}